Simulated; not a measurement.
{"formula": "La5Pb3I", "space_group": "P6_3/mcm", "property": "a calculation that gave no result", "of": {"calculation": "magnetocrystalline anisotropy", "settings": {"functional": "r2SCAN", "self-consistent": false}}, "method": {"name": "magnetocrystalline anisotropy, for the crystal as relaxed in r²SCAN", "program": "dft"}, "notes": ["The remaining notes are on the crystal's structure and ground state.", "r²SCAN can give a metal moments that are too large, or that the real one lacks, and can choose the wrong order."], "caution": "The crystal's structure or ground state is in some doubt; see the notes after the results.", "structure": {"cell": {"a": 9.863, "c": 7.207}, "sites": [["La", "4d", "1/3", "2/3", 0], ["La", "6g", 0.2769, 0, 0.25], ["Pb", "6g", 0.6157, 0, 0.25], ["I", "2b", 0, 0, 0]], "relaxed_in": "r²SCAN", "starting_structure": "a measured one from the Crystallography Open Database"}, "ground_state": {"method": "r²SCAN", "program": "dft", "energy_above_hull_meV_per_atom": 0, "magnetic_order": "ferromagnetic"}, "notes_on_the_results": {"notes": ["The anisotropy is not settled, since the spins' response to spin–orbit coupling could not be solved.", "The remaining notes are on the crystal's structure and ground state.", "Its volume ends 6% larger than in the measured structure from which it began, which is beyond the usual error."]}, "run_times": {"this_calculation": ["r²SCAN single point with force-theorem magnetic anisotropy, stopped by an error (18 atoms, 80 k-points, spin-polarised): 83 s on 16 vCPUs (AMD EPYC)."]}}